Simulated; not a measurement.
{"formula": "WMoTe4", "space_group": "Cmm2", "property": "Seebeck coefficient against doping and temperature", "of": {"carriers": "electrons"}, "method": {"name": "Boltzmann equation at a constant relaxation time, on HSE06's bands with spin–orbit coupling, as our own script fitted them to its levels and r²SCAN's", "program": "The DFT code and BoltzTraP2 26.3.1", "known_error": "In our tests on 16 doped crystals with gaps under 1 eV in r²SCAN, it missed 66 measured coefficients by 20 μV/K in the median, and nine in ten by under 70."}, "notes": ["BoltzTraP2 interpolated the bands from 441 k-points that symmetry leaves distinct, and misses further points near the edges by about 1 meV.", "Each mass is that of one parabolic band with as many electrons and the same conductivity or Seebeck coefficient. Those are of the electrons alone, and count the undoped crystal's own among them.", "The values without an axis are for grains of all orientations side by side.", "While one sign of carrier conducts, the coefficient depends on how the relaxation time changes with energy, and not on its length. The second set of values has scattering in proportion to the density of states, which in doped crystals missed measurements by more, nearly always falling short, and sometimes had the wrong sign.", "The highest power factor is sought among the dopings of 10¹⁷ to 10²¹ per cm³ that give the coefficient the carriers' own sign, and leave the Fermi level within 0.5 eV of the gap.", "Doping only moves the Fermi level in the static crystal's bands, which is crude at 10²¹ per cm³. Phonon drag and polarons are left out, and whether the crystal can be so doped or so heated isn't calculated.", "The remaining notes are on the crystal's structure and ground state.", "Without spin–orbit coupling, a narrow gap in r²SCAN+rVV10 of a compound of Sb, Te, Hg or Tl can be too wide as well as too narrow.", "With spin–orbit coupling a gap in r²SCAN+rVV10 is usually too narrow, so it needn't be nearer the real one than the gap without."], "caution": "Some of these results are doubtful; see the notes after them.", "values": {"net_doping_per_cm3": [1e+18, 1e+19, 1e+20, 1e+21], "seebeck_coefficient_microvolt_per_K": {"300 K": [-510, -318, -165, -63], "600 K": [-654, -457, -270, -117], "900 K": [-660, -525, -331, -156]}, "seebeck_coefficient_with_scattering_by_density_of_states_microvolt_per_K": {"300 K": [-408, -216, -59, -26], "600 K": [-534, -337, -156, -49], "900 K": [-518, -415, -226, -78]}, "seebeck_coefficient_by_axis_microvolt_per_K": {"a": {"300 K": [-524, -332, -178, -64], "600 K": [-664, -467, -278, -115], "900 K": [-647, -528, -333, -153]}, "b": {"300 K": [-503, -310, -151, -60], "600 K": [-640, -443, -257, -120], "900 K": [-706, -522, -329, -163]}, "c": {"300 K": [-506, -314, -166, -65], "600 K": [-656, -459, -273, -117], "900 K": [-641, -525, -331, -153]}}, "conductivity_over_relaxation_time_1e18_per_ohm_m_s": {"300 K": [0.059, 0.58, 5.2, 37], "600 K": [0.045, 0.45, 4.3, 34], "900 K": [0.04, 0.36, 3.5, 30]}, "conductivity_over_relaxation_time_by_axis_1e18_per_ohm_m_s": {"a": {"300 K": [0.052, 0.51, 4.9, 39], "600 K": [0.044, 0.44, 4.2, 35], "900 K": [0.04, 0.36, 3.6, 31]}, "b": {"300 K": [0.055, 0.54, 4.8, 27], "600 K": [0.038, 0.38, 3.5, 25], "900 K": [0.031, 0.29, 2.8, 24]}, "c": {"300 K": [0.07, 0.69, 6.0, 46], "600 K": [0.053, 0.53, 5.0, 41], "900 K": [0.047, 0.43, 4.2, 36]}}, "undoped_seebeck_coefficient_microvolt_per_K": {"600 K": -140, "900 K": -116}, "undoped_seebeck_coefficient_with_scattering_by_density_of_states_microvolt_per_K": {"600 K": 53, "900 K": 118}, "undoped_seebeck_coefficient_by_axis_microvolt_per_K": {"a": {"600 K": 15, "900 K": -21}, "b": {"600 K": -960, "900 K": -647}, "c": {"600 K": 31, "900 K": -1}}, "undoped_conductivity_over_relaxation_time_1e18_per_ohm_m_s": {"600 K": 0.00025, "900 K": 0.015}, "undoped_conductivity_over_relaxation_time_by_axis_1e18_per_ohm_m_s": {"a": {"600 K": 0.00028, "900 K": 0.017}, "b": {"600 K": 0.00012, "900 K": 0.0075}, "c": {"600 K": 0.00034, "900 K": 0.021}}, "undoped_carriers_of_each_sign_per_cm3": {"600 K": 3000000000000000.0, "900 K": 2.3e+17}, "fermi_level_above_the_conduction_band_bottom_eV": {"300 K": [-0.08, -0.02, 0.06, 0.2], "600 K": [-0.24, -0.12, 0.0, 0.18], "900 K": [-0.43, -0.26, -0.08, 0.14]}, "conductivity_mass_in_electron_masses": {"300 K": [0.48, 0.48, 0.54, 0.76], "600 K": [0.63, 0.63, 0.66, 0.83], "900 K": [0.78, 0.78, 0.8, 0.94]}, "seebeck_mass_in_electron_masses": {"300 K": [1.1, 1.2, 1.5, 2.2], "600 K": [1.7, 1.8, 1.9, 2.2], "900 K": [2.0, 2.0, 2.0, 2.1]}, "highest_power_factor_over_relaxation_time_1e10_W_per_m_K2_s": {"300 K": 19, "600 K": 48, "900 K": 73}, "doping_at_that_power_factor_per_cm3": {"300 K": 4e+20, "600 K": 7e+20, "900 K": 9e+20}, "seebeck_coefficient_at_that_power_factor_microvolt_per_K": {"300 K": -105, "600 K": -142, "900 K": -161}, "gap_of_these_bands_eV": 1.07}, "structure": {"cell": {"a": 3.553, "b": 14.522, "c": 6.121}, "sites": [["W", "2a", 0, 0, 0], ["Mo", "2b", 0, 0.5, 0.4983], ["Te", "4e", 0, 0.1238, 0.3332], ["Te", "4e", 0, 0.3766, 0.8327]], "relaxed_in": "r²SCAN+rVV10", "starting_structure": "a calculated one from the Open Quantum Materials Database"}, "ground_state": {"method": "r²SCAN+rVV10", "program": "dft", "energy_above_hull_meV_per_atom": 25, "magnetic_order": "none"}, "notes_on_the_results": {"notes": ["The bands are r²SCAN's, corrected by a fit to HSE06's own levels at 56 k-points. Near the edges the fit misses a point that is left out of it by about 9 meV, on average.", "The bands have a gap of 1.07 eV, against a gap of 0.86 eV in r²SCAN with spin–orbit coupling.", "Within 0.3 eV of their bottom, the conduction bands have minima at a point near k = (0.2, 0, 0.4) (4 valleys, in one spin–orbit branch), at a point near k = (0.41, 0, 0) (2 valleys, in one spin–orbit branch, 0.03 eV higher), at a point near k = (0.34, 0.73, 0) (2 valleys, in one spin–orbit branch, 0.10 eV higher), at a point near k = (0.33, 1, 0) (2 valleys, in one spin–orbit branch, 0.11 eV higher) and further off at other points. Here k is in the reciprocal axes of the conventional cell. Valleys with a barrier of under 15 meV between them count as one. Where the coupling parts the spins, a valley that is named for a point may lie beside it.", "The undoped crystal's own electrons and holes change the coefficient by 10 μV/K or more up to 10¹⁸ per cm³ at 900 K, and the second set's often at heavier doping and lower temperature too. Those values hang on the gap, and on giving electrons and holes the same relaxation time.", "The undoped values hang on the gap, and the coefficient above all on the assumption that electrons and holes have the same relaxation time. At 600 and 900 K the two sets disagree even in its sign, so the bands alone don't settle it. At 600 K they hold only for a perfect crystal, since a real one's defects can outnumber so few carriers. At 300 K the gap is too wide for the sums to give them.", "The remaining notes are on the crystal's structure and ground state.", "Another structure of this formula, one from Alexandria in space group Cm, lies 16 meV per atom below the crystal."]}, "run_times": {"this_property": ["r²SCAN single point, 2 runs (6 atoms): 8 s (60 k-points) and 14 s (240 k-points) on 4 vCPUs (AMD EPYC).", "r²SCAN single point with band energies, 4 runs (6 atoms, 60 k-points): from 8 s (bands at 11 k-points) to 17 s (bands at 103 k-points) on 4 vCPUs (AMD EPYC), summing to 45 s.", "r²SCAN+SOC single point with band energies, 5 runs (6 atoms, 60 k-points): from 11 s (bands at 51 k-points) to 27 s (bands at 92 k-points) on 16 vCPUs, summing to 96 s.", "r²SCAN+SOC single point with band energies, 4 runs (6 atoms, 60 k-points): from 20 s (bands at 6 k-points) to 43 s (bands at 16 k-points) on 4 vCPUs (Intel Xeon), summing to 2.1 min.", "Gaussian-process model of a hybrid's correction to the bands, 4 runs: 2 to 4 s each on 4 vCPUs (AMD EPYC), summing to 12 s.", "HSE06+SOC single point with band energies, 3 runs (6 atoms, 36 k-points, light settings): from 54 s (bands at 13 k-points) to 4.2 min (bands at 18 k-points) on 16 vCPUs, summing to 7.3 min.", "BoltzTraP2, band interpolation and Boltzmann transport (6 atoms, 16 bands, 441 irreducible k-points): 29 s on 4 vCPUs (AMD EPYC).", "BoltzTraP2, band interpolation and search for valleys (6 atoms, 16 bands, 441 irreducible k-points): 20 s on 4 vCPUs (AMD EPYC).", "Together these used 2.7 vCPU-hours."]}}